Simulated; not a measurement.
{"formula": "La5AgS8", "space_group": "I-4", "property": "effective masses", "method": {"name": "r²SCAN without spin–orbit coupling or phonons, as the bare bands' conductivity masses, averaged over each edge's carriers at 300 K", "program": "The DFT code and BoltzTraP2 26.3.1", "known_error": "In our tests against HSE06 with spin–orbit coupling, r²SCAN's mean masses were 8% off for the electrons of 12 semiconductors and 13% off for the holes of nine, which were mostly too light."}, "notes": ["A carrier's mass is the harmonic mean over directions.", "The distance to the next band is the least at one k-point, among the states within 0.1 eV of the edge.", "Coordinates of k are in the reciprocal axes of the conventional cell.", "The remaining notes are on the crystal's structure and ground state.", "r²SCAN puts Cu's and Ag's filled d levels too high, so such a compound's gap is typically 0.6 to 1.1 eV too narrow, and can close."], "structure": {"cell": {"a": 8.705, "c": 8.793}, "sites": [["Ag", "2a", 0, 0, 0], ["La", "2c", 0, 0.5, 0.25], ["La", "8g", 0.1331, 0.2508, 0.6322], ["S", "8g", 0.0677, 0.319, 0.9534], ["S", "8g", 0.0773, 0.1829, 0.3165]], "relaxed_in": "r²SCAN", "starting_structure": "a calculated one from the Materials Project"}, "values": {"electron_mass_mₑ": 0.94, "electron_masses_by_direction_mₑ": {"in the ab plane": 0.77, "along c": 1.6}, "electron_density_of_states_mass_mₑ": 0.93, "effective_density_of_conduction_states_at_300_K_per_cm3": 2.2e+19, "conduction_bottom_at": "Γ", "distance_to_the_next_conduction_band_eV": 0.25, "hole_mass_mₑ": 1.3, "hole_masses_by_direction_mₑ": {"in the ab plane": 0.87, "along c": 33}, "hole_density_of_states_mass_mₑ": 3.1, "effective_density_of_valence_states_at_300_K_per_cm3": 1.4e+20, "valence_top_at": "zone-boundary point k = (0.5, 0.5, 0)", "distance_to_the_next_valence_band_eV": 0.49}, "ground_state": {"method": "r²SCAN", "program": "dft", "energy_above_hull_meV_per_atom": 28, "magnetic_order": "none"}, "run_times": {"this_property": ["r²SCAN single point with band energies (14 atoms, 3×3×3 k-mesh, bands at 32 k-points): 28 s on 4 vCPUs (AMD EPYC).", "r²SCAN single point with band energies, 4 runs (14 atoms, 3×3×3 k-mesh): from 33 s (bands at 258 k-points) to 41 s (bands at 320 k-points) on 16 vCPUs (AMD EPYC), summing to 2.4 min.", "BoltzTraP2, band interpolation and Boltzmann transport (14 atoms, 4 bands, 458 irreducible k-points): 5 s on 4 vCPUs (Intel Xeon).", "Together these used 40 vCPU-minutes."]}}